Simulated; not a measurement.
{"formula": "Ti2S3", "space_group": "Cc", "property": "relaxed structure and formation energy", "method": {"name": "r²SCAN", "program": "dft", "known_error": "On compounds other than oxides and halides in our tests, it missed measured formation enthalpies by 0.06 eV per atom and volumes by 1.6% on average. Its competing phases and elements may have used any of our builds. Put on one zero, their energies agreed within 0.13 meV per atom in nine of ten, but about one magnetic run in fifty ended in another state."}, "notes": ["A learned potential took the relaxation's first steps, and DFT finished it. No distortion of lower symmetry was looked for, except any that an order of spins or orbitals brings, so the crystal may be unstable against one.", "The hull is built from a list of measured and predicted phases of these elements, in the same method. Most of those were relaxed by a learned potential and then loosely by DFT, which in a few left the potential's cell as it was.", "In our tests the cohesive energies of 22 transition metals missed by 0.4 eV per atom on average, and a compound carries its elements' errors in proportion.", "The states at the Fermi level are averaged over about 0.1 eV.", "A label such as Ti1 counts that element's sites, in the structure's order.", "The formation energy is relative to ω-Ti (lower in r²SCAN than its usual form) and orthorhombic S₈."], "caution": "Some of these results are doubtful; see the notes after them.", "values": {"formation_energy_eV_per_atom": -1.641, "energy_above_hull_meV_per_atom": 0, "cohesive_energy_eV_per_atom": 5.29, "band_gap_eV": 0.0, "states_at_fermi_level_per_eV_per_atom": 0.48, "unenhanced_sommerfeld_coefficient_mJ_per_K2_per_mol_of_atoms": 1.13, "density_g_per_cm3": 3.63, "volume_Å3_per_atom": 17.53, "magnetic_order": "antiferromagnetic", "kind_of_order_is_decided_in_this_method": false, "net_moment_μB_per_formula_unit": 0.0, "dimensions_of_bonding": 3, "is_polar": true, "nearest_neighbours_Å": {"Ti–S": 2.35}, "neighbours": {"Ti1 and Ti4": "6 S at 2.39 to 2.48 Å [TiS₆ octahedron]", "Ti2 and Ti3": "6 S at 2.35 to 2.56 Å and 1 Ti at 3.09 Å [TiS₆ octahedron, angles 84 to 96°]", "S1, S3 and S5": "4 Ti at 2.35 to 2.48 Å", "S2 and S4": "4 Ti at 2.44 to 2.53 Å", "S6": "4 Ti at 2.46 to 2.56 Å"}, "lowest_mixture_of_other_formulas": [{"formula": "Ti5S8", "space_group": "C2/m", "share_of_atoms": 0.65, "formation_energy_eV_per_atom": -1.606, "structure_is_from": "the Materials Project"}, {"formula": "Ti3S4", "space_group": "P6_3/m", "share_of_atoms": 0.35, "formation_energy_eV_per_atom": -1.663, "structure_is_by_analogy": true}], "energy_above_that_mixture_meV_per_atom": -15}, "measured": ["Measured on Ti2S3 (hexagonal): density 3.56 g/cm³.", "Measured on Ti2S3 (phase not stated): density 3.673 g/cm³ (298 K)."], "structure": {"cell": {"a": 10.3, "b": 5.943, "c": 11.954, "beta": 106.57}, "sites": [["Ti", "4a", 0, 0.0774, 0], ["Ti", "4a", 0.078, 0.4162, 0.2339], ["Ti", "4a", 0.1705, 0.4135, 0.5032], ["Ti", "4a", 0.3281, 0.0878, 0.9998], ["S", "4a", 0.0397, 0.2444, 0.6262], ["S", "4a", 0.1233, 0.0873, 0.373], ["S", "4a", 0.2108, 0.2455, 0.1268], ["S", "4a", 0.2883, 0.4178, 0.873], ["S", "4a", 0.3728, 0.251, 0.6262], ["S", "4a", 0.4608, 0.081, 0.3779]], "relaxed_in": "r²SCAN", "before_relaxation": {"source": "a guess, made by putting other elements into another crystal's structure, and relaxing or resizing it with learned potentials", "space_group": "Cc", "cell": {"a": 10.269, "b": 5.925, "c": 11.953, "beta": 106.62}, "sites": [["Ti", "4a", 0, 0.0815, 0], ["Ti", "4a", 0.0798, 0.4163, 0.2344], ["Ti", "4a", 0.1667, 0.4185, 0.5043], ["Ti", "4a", 0.3325, 0.0834, 1], ["S", "4a", 0.0402, 0.2429, 0.6269], ["S", "4a", 0.1243, 0.089, 0.3741], ["S", "4a", 0.212, 0.2424, 0.1268], ["S", "4a", 0.2887, 0.4181, 0.8739], ["S", "4a", 0.3736, 0.2523, 0.6262], ["S", "4a", 0.4601, 0.0823, 0.3752]]}}, "notes_on_the_results": {"notes": ["Through their 6 S, Ti1 and Ti4 each share edges with 7 Ti, and corners with 4 Ti (Ti–S–Ti 133 to 174°). Through its 6 S, Ti2 shares a face with 1 Ti, edges with 3 Ti, and corners with 9 Ti (Ti–S–Ti 133 to 175°). Through its 6 S, Ti3 shares a face with 1 Ti, edges with 7 Ti, and a corner with 1 Ti (Ti–S–Ti 175°).", "Another structure of this formula, one built by analogy with a form of Ti₂Te₃, in space group R-3, lies 18 meV per atom above the crystal.", "The relaxed crystal is itself among the listed phases, one built by analogy with a form of Hf₂Se₃.", "The magnetic order is undecided, since the lowest states are too close to rank with confidence. DFT often gives a metal weak moments that the real one lacks, so this one's may not be real."]}, "run_times": {"relaxation_and_ground_state": ["The learned potential PET-MAD, first guess at the structure, which DFT may not use (20 atoms): 12 s on 4 vCPUs (AMD EPYC).", "r²SCAN single point (20 atoms, 30 k-points, spin-polarised): 48 s on 4 vCPUs (AMD EPYC).", "r²SCAN single point, 32 runs: from 11 s (20 atoms, 144 k-points, light settings) to 2.5 min (40 atoms, 72 k-points, spin-polarised, light settings) on 16 vCPUs (AMD EPYC), summing to 36 min.", "r²SCAN relaxation, 4 runs (20 atoms): from 15 s (120 k-points, 3 steps) to 2.1 min (288 k-points, spin-polarised, 6 steps) on 16 vCPUs (AMD EPYC), summing to 5.0 min.", "r²SCAN single point, 3 runs (20 atoms, 144 k-points, spin-polarised, light settings): 98 s to 2.9 min each on 16 vCPUs (AMD EPYC), summing to 6.2 min.", "r²SCAN single point with band energies (20 atoms, 288 k-points, bands at 322 k-points, spin-polarised): 3.9 min on 16 vCPUs (AMD EPYC).", "Together these used 14 vCPU-hours."]}}